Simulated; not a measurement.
{"material": "amorphous Hf₈₆Ta₁₄ oxide", "family": "amorphous high-κ oxides", "design": {"base": "Hf", "second": "Ta", "second_percent": 14, "third": null, "third_percent": 0, "fourth": null, "fourth_percent": 0, "nitrogen": 0}, "nominal_atomic_percent": {"Hf": 28.01, "O": 67.43, "Ta": 4.56}, "method": "One cell of this glass, which learned potentials quenched from the melt and DFT then relaxed. One cell's values scatter about the glass's. Springs kept the hot anions from pairing. So fast a quench leaves more disorder than a real glass has, and the composition may really crystallise or unmix. VASP then calculated the cells in r²SCAN+rVV10 at one k-point, without spin. A cell counts as relaxed if no force is over 0.15 eV/Å. A learned potential proposes how the ions follow a strain or a field, and directions in which it slides are pinned. That can leave one cell's modulus a fifth too high. The moduli are Voigt's averages, an upper bound. Neighbours are counted within 1.32 times the cation's usual distance to its three nearest anions, and their means are over the cations. The mean bond length averages each kind of bond's median. The formation energy is from the elements' crystals and molecules, whose runs had their own cutoff and k-meshes, with no correction. The electrons' responses are plain r²SCAN's. The spectrum is of independent electrons on a finer mesh, with the empty bands raised by HSE06's shift. Tauc's line is fitted where α is 30,000 to 200,000 per cm, and no gap is given where it ends well below the cells' lowest transitions. The index is at 633 nm, from ε∞ in a finite field, with that spectrum's dispersion.", "check_against_measurements": {"summary": "Against measurements on dense films and bulk glasses of oxides and oxynitrides, this method's mean error, and its root-mean-square error in a change, were: density 1% low and 5% (45 cases); Young's modulus 18% low and 21% (29 cases); index 1% high and 3% (34 cases); dielectric constant κ 3% low and 37% (76 cases); Tauc gap 13% low and 23% (31 cases, and 1 with no value). Over amorphous materials of all sorts, they were 1% high and 2% for 50 bond lengths, and 1% high and 13% for 53 coordination numbers. No formation energy or thermal conductivity was compared.", "properties": {"density": {"bar": "met", "least_change_taken_as_resolved": "12%"}, "Young's modulus": {"bar": "missed, with an error in a change of 21% (23% among films), against a bar of 11% and 64% for predicting no change", "least_change_taken_as_resolved": "26%"}, "refractive index": {"bar": "missed, with an error in a change of 4.1% among films, against a bar of 3.5% and 19% for predicting no change", "least_change_taken_as_resolved": "7%"}, "dielectric constant κ": {"bar": "missed, with an error in a change of 37% (45% among films), against a bar of 15% and 90% for predicting no change", "least_change_taken_as_resolved": "57%"}, "Tauc gap": {"bar": "missed, with an error in a change of 23%, against a bar of 9% and 39% for predicting no change", "least_change_taken_as_resolved": "26%"}, "mean bond length": {"bar": "missed, with an error in a change of 2.7% among films, against a bar of 2% and 22% for predicting no change", "least_change_taken_as_resolved": "4%"}, "mean coordination number": {"bar": "missed, with an error in a change of 13% (15% among films), against a bar of 10% and 69% for predicting no change", "least_change_taken_as_resolved": "17%"}}}, "atoms_in_the_cell": {"Hf": 27, "O": 69, "Ta": 6}, "density_g_per_cm3": 9.262, "youngs_modulus_gpa": 130.618, "mean_coordination": 6.424, "mean_bond_length_angstrom": 2.081, "formation_energy_ev_per_atom": -3.574, "static_dielectric_constant": 20.43, "refractive_index": 2.123, "tauc_gap_ev": 4.871, "bulk_modulus_gpa": 120.251, "shear_modulus_gpa": 49.515, "electronic_dielectric_constant": 4.361, "hse06_gap_between_levels_at_gamma_ev": 4.966, "failures": [], "structure_from_the_learned_potential": {"cubic_cell_side_angstrom": 10.806, "positions_angstrom": {"Hf": [[1.308, 0.519, 1.692], [8.243, 5.927, 3.16], [4.481, 8.889, 0.293], [8.611, 1.844, 6.686], [7.637, 9.51, 6.169], [9.352, 5.206, 8.985], [5.614, 1.147, 2.323], [6.007, 6.844, 8.05], [1.585, 0.157, 7.01], [6.801, 6.555, 0.384], [5.381, 1.965, 7.283], [5.727, 3.43, 4.522], [0.898, 2.251, 4.942], [0.464, 7.602, 6.597], [3.672, 10.477, 4.466], [1.231, 2.581, 9.068], [6.976, 2.822, 10.118], [7.516, 10.201, 9.616], [1.476, 9.357, 9.827], [2.703, 3.451, 1.752], [8.431, 5.48, 6.168], [4.608, 5.804, 2.614], [6.766, 8.918, 2.61], [10.187, 9.445, 4.31], [4.163, 4.582, 9.675], [3.975, 1.276, 10.343], [4.543, 9.726, 7.888]], "O": [[6.306, 7.045, 3.651], [2.58, 6.168, 2.995], [6.135, 4.836, 10.163], [2.537, 1.159, 5.362], [5.503, 2.168, 0.606], [6.972, 7.224, 6.147], [6.855, 2.407, 5.858], [9.129, 9.256, 10.202], [6.994, 2.478, 3.161], [9.357, 2.379, 1.929], [3.348, 8.767, 9.299], [9.613, 2.449, 4.766], [8.665, 3.837, 10.436], [4.449, 3.32, 6.118], [2.119, 10.09, 3.157], [5.818, 9.383, 4.732], [8.277, 8.86, 4.008], [0.141, 4.138, 9.68], [5.795, 0.091, 6.811], [6.705, 8.977, 0.414], [6.628, 8.883, 8.131], [8.327, 0.349, 5.113], [4.605, 7.851, 6.915], [0.025, 8.042, 2.424], [8.751, 6.606, 10.339], [10.205, 0.195, 2.95], [7.551, 5.601, 8.073], [4.551, 5.443, 7.858], [3.652, 8.243, 4.076], [0.957, 8.194, 4.735], [5.32, 7.242, 9.893], [6.583, 5.267, 1.936], [3.339, 1.503, 1.617], [1.813, 3.986, 5.344], [7.767, 1.063, 10.556], [1.152, 0.476, 9.03], [7.206, 2.282, 8.223], [2.839, 3.034, 10.406], [8.389, 0.022, 7.694], [3.8, 5.075, 0.832], [4.519, 5.664, 4.922], [5.287, 10.549, 9.794], [2.711, 8.207, 1.209], [0.345, 9.813, 0.684], [9.432, 4.986, 1.956], [7.27, 4.768, 4.662], [5.236, 7.45, 1.566], [0.6, 2.014, 0.33], [10.052, 6.288, 7.459], [0.224, 0.109, 5.531], [7.391, 0.091, 2.512], [1.056, 4.475, 1.39], [3.199, 9.819, 6.327], [4.326, 3.778, 3.023], [9.493, 6.209, 4.704], [4.947, 10.035, 2.139], [1.029, 9.064, 7.797], [2.123, 6.428, 6.62], [2.776, 10.54, 0.171], [1.353, 2.259, 2.984], [0.482, 7.519, 10.271], [0.634, 2.108, 7.157], [2.532, 3.99, 8.129], [4.851, 1.304, 4.135], [3.572, 0.886, 8.171], [8.226, 7.516, 1.788], [9.535, 8.736, 6.187], [9.142, 3.827, 7.172], [4.988, 2.805, 9.115]], "Ta": [[3.037, 4.831, 6.467], [8.672, 1.4, 3.359], [9.946, 8.091, 0.578], [1.967, 7.91, 2.899], [5.155, 7.559, 5.108], [10.274, 3.651, 0.861]]}}, "structure_relaxed_by_dft": {"cubic_cell_side_angstrom": 10.791, "positions_angstrom": {"Hf": [[1.3, 0.516, 1.686], [8.232, 5.967, 3.173], [4.465, 8.889, 0.3], [8.615, 1.828, 6.681], [7.62, 9.489, 6.166], [9.351, 5.217, 8.985], [5.573, 1.172, 2.318], [6.021, 6.819, 8.056], [1.595, 0.151, 7.008], [6.786, 6.549, 0.38], [5.38, 1.949, 7.256], [5.728, 3.437, 4.517], [0.894, 2.24, 4.939], [0.459, 7.594, 6.585], [3.671, 10.456, 4.452], [1.211, 2.584, 9.067], [6.952, 2.829, 10.088], [7.506, 10.193, 9.613], [1.458, 9.328, 9.82], [2.697, 3.436, 1.754], [8.454, 5.445, 6.165], [4.599, 5.799, 2.591], [6.747, 8.92, 2.605], [10.173, 9.433, 4.297], [4.13, 4.564, 9.647], [3.957, 1.265, 10.312], [4.543, 9.693, 7.872]], "O": [[6.303, 7.035, 3.643], [2.574, 6.142, 2.994], [6.112, 4.856, 10.116], [2.533, 1.142, 5.349], [5.479, 2.177, 0.585], [6.97, 7.195, 6.14], [6.853, 2.4, 5.843], [9.122, 9.247, 10.176], [6.971, 2.482, 3.142], [9.345, 2.425, 1.965], [3.332, 8.785, 9.282], [9.591, 2.44, 4.775], [8.647, 3.834, 10.408], [4.448, 3.323, 6.116], [2.099, 10.064, 3.157], [5.804, 9.363, 4.724], [8.266, 8.819, 3.999], [0.147, 4.154, 9.685], [5.808, 0.067, 6.794], [6.685, 8.996, 0.419], [6.634, 8.861, 8.125], [8.313, 0.333, 5.101], [4.618, 7.832, 6.917], [0.022, 8.023, 2.419], [8.715, 6.616, 10.314], [10.175, 0.201, 2.934], [7.557, 5.563, 8.052], [4.542, 5.445, 7.845], [3.651, 8.222, 4.063], [0.962, 8.186, 4.73], [5.312, 7.274, 9.874], [6.576, 5.261, 1.929], [3.357, 1.49, 1.631], [1.818, 3.974, 5.338], [7.752, 1.077, 10.554], [1.187, 0.481, 9.035], [7.194, 2.253, 8.207], [2.825, 3.018, 10.395], [8.387, 0.012, 7.685], [3.805, 5.063, 0.826], [4.514, 5.644, 4.917], [5.275, 10.533, 9.782], [2.705, 8.187, 1.197], [0.329, 9.79, 0.69], [9.413, 5.059, 1.914], [7.282, 4.764, 4.654], [5.241, 7.45, 1.567], [0.593, 2.014, 0.344], [10.047, 6.268, 7.439], [0.223, 0.116, 5.523], [7.357, 0.098, 2.52], [1.063, 4.476, 1.396], [3.197, 9.784, 6.313], [4.338, 3.761, 3.008], [9.514, 6.192, 4.697], [4.917, 10.032, 2.153], [1.016, 9.056, 7.796], [2.124, 6.428, 6.606], [2.753, 10.529, 0.184], [1.362, 2.248, 2.981], [0.473, 7.477, 10.249], [0.641, 2.101, 7.146], [2.522, 3.985, 8.124], [4.85, 1.302, 4.154], [3.584, 0.876, 8.136], [8.202, 7.534, 1.773], [9.528, 8.722, 6.172], [9.146, 3.797, 7.183], [4.973, 2.798, 9.085]], "Ta": [[3.045, 4.825, 6.455], [8.641, 1.393, 3.362], [9.922, 8.072, 0.581], [1.964, 7.891, 2.905], [5.156, 7.533, 5.11], [10.247, 3.674, 0.873]]}}, "run_times": ["melt and quench on the learned potential PET-MAD-S 1.6 (with VASP's single points, to correct its pressure), 5 runs (98 atoms): 3,164 to 7,635 s each on 4 vCPUs (AMD EPYC, Intel Xeon).", "r²SCAN+rVV10 relaxation in VASP, 6 runs (98 to 102 atoms): 410 to 1,609 s each on 16 vCPUs (AMD EPYC, Intel Xeon).", "r²SCAN response to a field in VASP, 4 runs (98 to 102 atoms): 1,669 to 2,129 s each on 16 vCPUs (AMD EPYC).", "r²SCAN+rVV10 force constants in VASP, 4 runs (98 to 102 atoms): 548 to 684 s each on 16 vCPUs (AMD EPYC, Intel Xeon).", "r²SCAN+rVV10 elastic constants in VASP, 6 runs (98 to 102 atoms): 1,200 to 2,119 s each on 16 vCPUs (AMD EPYC, Intel Xeon).", "HSE06 levels in VASP, 4 runs (98 to 102 atoms): 203 to 363 s each on 16 vCPUs (AMD EPYC, Intel Xeon).", "r²SCAN optical spectrum in VASP, 4 runs (98 to 102 atoms): 509 to 821 s each on 16 vCPUs (AMD EPYC, Intel Xeon).", "melt and quench on the learned potential PET-MAD-S 1.6 (102 atoms): 5,994 s on 4 vCPUs (AMD EPYC)."]}